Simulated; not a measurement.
{"step": "Si–H + HF → Si–F + H₂", "site": "a dangling bond on Si, backed by three C", "place": "0.7 Å into the 4H-SiC from interface 1, the Si face, (0001), of 4H-SiC under nitrided SiO₂", "stack": "nitrided SiO₂ on the polar faces of 4H-SiC", "series": ["a molecule that takes the H off one passivated site (at H183, a dangling bond on Si, backed by three C) in a stack of nitrided SiO₂ on the polar faces of 4H-SiC, by the molecule"], "model": "The clean cell has 283 atoms and is 11.1 × 11.1 Å in the plane. It repeats 15 Å of 4H-SiC and 12 Å of amorphous SiO₂, with no vacuum. In the plane the 4H-SiC has r²SCAN's lattice constant (a = 3.078 Å). The film is one small, fully bonded network of about 2.3 g/cm³, which stands in for the glass. It has five N atoms near interface 1, but its band edges and permittivity are taken as the pure oxide's. Interface 1 has six Si–O and five Si–N bonds to the film, with one C adatom on three Si. Interface 2 has three C–Si and three C–O bonds to the film, with eight threefold N atoms in place of C. The cell is one of 48 networks that were annealed by switching bonds under a model of springs, with three H atoms on chosen sorts of site. The learned potential PET-MAD relaxed the lowest, and r²SCAN chose among eight for a low energy, a clean gap, a small field in the channel and a usual density. The cell was aged until 47 anneals and pushes with PET-MAD proposed nothing that r²SCAN put 0.01 eV lower. r²SCAN then relaxed its atoms and its period. A real interface has many local structures, and this is only one.", "method": "Plane-wave PAW DFT in our DFT code, with waves that fade out about a cutoff of 510 eV and end at 561, the one k-point (¼, ¼, ¼) and 0.01 eV of Gaussian smearing. A model of springs sketched routes for this step, with its possible partners and the sides from which they meet. A learned potential followed those, and proposed 2 routes. The meta-GGA r²SCAN took a single point at each one's top, and relaxed the ends of each, with all atoms free in a fixed lattice. It ran a climbing-image nudged elastic band of five inner images on 2 of them, and the one with about the lowest top is given, with a preference for the named bonds and for low ends. The screened hybrid HSE06 then relaxed that route's ends and band again. The values in the double range-separated hybrid HISS are single points on HSE06's structures. The values in r²SCAN+rVV10 and the GGA RPBE are single points on r²SCAN's structures. The periodic images of each stage's fitted dipole are removed by this study's own model of layered dielectrics. Every functional's start, top and end were solved with a search for lower electronic states. This is one step at one site of one model, and another mechanism can be lower. The energies have no vibrations, tunnelling or temperature.", "known_errors": "Against 10 measured activation energies of H₂'s reaction with dangling bonds and of the H's loss, with zero-point terms, HSE06 was 0.35 eV off on average (16% of their size). That missed our marks, but beat predicting no change between like cases. The others' mean misses were: HISS 0.36 eV (17%), r²SCAN 0.39 eV (18%). At the Si and Ge of a channel, its barriers counted from H₂ in the gas were on average 0.33 eV too low (21%), and its energies to free an H atom 0.48 eV too high (18%). Some of the measured barriers count from H₂ dissolved in the oxide, which could move that first error by 0.1 eV (6%) either way. Those are all in Si, SiGe, SiC or SiO₂, and no other material's, passivant's or step's energy was checked. In 162 cases drawn at random, a wider search from another seed found a top over 0.1 eV lower in r²SCAN for 11, by up to 1.05 eV (65% of its barrier). In 124 cases, VASP's r²SCAN barrier on the same structures differed by 0.01 eV on average (0.9%). A site alone was relaxed once from the clean stack's structure, with no search for lower forms. ", "notes": ["In r²SCAN another route's end, with the products placed otherwise, lies 0.34 eV under this one's, so the barrier from there is that much higher."], "conventions": "The reaction energy is the end's less the start's. Each is this route's own local minimum, with the reactants or the products side by side, and their lowest form can lie well under it. Atoms keep their numbers in the clean stack, but for added ones and the site's own H, which follow those, and z runs across the layers. Each near atom is given in one periodic image, so a bond may cross the cell's edge. An IAO charge is an atom's charge in our DFT code's intrinsic atomic orbitals.", "bonds_in_HSE06": {"broken": ["Si177–H284", "F285–H286"], "formed": ["Si177–F285", "H284–H286"]}, "barrier_eV": {"HSE06": 1.76, "HISS": 1.88, "r²SCAN": 1.67, "r²SCAN+rVV10": 1.66, "RPBE": 1.64}, "reverse_barrier_eV": {"HSE06": 2.61, "HISS": 2.77, "r²SCAN": 2.62, "r²SCAN+rVV10": 2.61, "RPBE": 2.54}, "reaction_energy_eV": {"HSE06": -0.85, "HISS": -0.88, "r²SCAN": -0.95, "r²SCAN+rVV10": -0.95, "RPBE": -0.9}, "eV over the neutral passivated site alone and HF in the gas": {"start": {"HSE06": 0.09, "HISS": 0.02, "r²SCAN": -0.13, "r²SCAN+rVV10": -0.3, "RPBE": 0.51}, "top": {"HSE06": 1.85, "HISS": 1.9, "r²SCAN": 1.55, "r²SCAN+rVV10": 1.36, "RPBE": 2.14}, "end": {"HSE06": -0.76, "HISS": -0.87, "r²SCAN": -1.08, "r²SCAN+rVV10": -1.25, "RPBE": -0.4}}, "eV over the neutral passivated site alone and H₂ in the gas": {"start": {"HSE06": 1.22, "HISS": 1.2, "r²SCAN": 1.23, "r²SCAN+rVV10": 1.12, "RPBE": 1.56}, "top": {"HSE06": 2.98, "HISS": 3.09, "r²SCAN": 2.91, "r²SCAN+rVV10": 2.78, "RPBE": 3.19}, "end": {"HSE06": 0.37, "HISS": 0.32, "r²SCAN": 0.28, "r²SCAN+rVV10": 0.17, "RPBE": 0.65}}, "reaction_energy_between_the_separated_parts_eV": {"HSE06": -1.13, "HISS": -1.18, "r²SCAN": -1.36, "r²SCAN+rVV10": -1.42, "RPBE": -1.05}, "agreement_of_the_functionals": {"spread_of_the_barrier": "0.24 eV, or 14% of HSE06's barrier", "all_give_the_reaction_energy_one_sign": true}, "paths": {"HSE06": {"distance_along_it_angstrom": [0.0, 1.98, 3.68, 5.46, 7.13, 8.86, 10.48], "uncorrected_energy_eV": [0.0, 0.34, 0.81, 1.76, -0.1, -0.76, -0.85], "lengths_angstrom": {"Si177–H284": [1.48, 1.46, 1.48, 1.68, 2.85, 3.79, 4.75], "Si177–F285": [4.11, 3.22, 3.02, 2.11, 1.61, 1.6, 1.6], "H284–H286": [2.8, 2.45, 1.38, 0.92, 0.73, 0.74, 0.74], "F285–H286": [0.95, 0.94, 0.93, 1.21, 1.89, 2.16, 2.97]}}, "r²SCAN": {"distance_along_it_angstrom": [0.0, 2.37, 3.61, 5.76, 7.56, 9.02, 11.08], "uncorrected_energy_eV": [0.0, 0.45, 0.76, 1.67, -0.28, -0.78, -0.95], "lengths_angstrom": {"Si177–H284": [1.48, 1.46, 1.48, 1.68, 2.95, 3.7, 4.83], "Si177–F285": [4.25, 3.15, 3.19, 2.13, 1.61, 1.6, 1.6], "H284–H286": [2.85, 2.37, 1.4, 0.91, 0.74, 0.73, 0.74], "F285–H286": [0.95, 0.94, 0.94, 1.23, 1.92, 2.13, 3.05]}}}, "hydrogen's_vibrations_in_r²SCAN": {"moving_atoms_with_all_others_held": ["H284", "H286"], "harmonic_modes_per_cm": {"start": [720, 774, 811, 828, 2185, 3297], "top": ["565i", 319, 1007, 1123, 1641, 2448], "end": [189, 340, 450, 590, 596, 4466]}, "zero_point_energy_to_add_eV": {"barrier": {"H": -0.129, "D": -0.091}, "reverse_barrier": {"H": -0.006, "D": -0.004}, "reaction_energy": {"H": -0.123, "D": -0.087}}}, "rates": {"about": "Estimates as (kT/h) exp(−barrier/kT), with any zero-point term above, and with no entropy or tunnelling. They are for atoms that already lie as at that end, so the supply of a reactant isn't in them. A barrier under 0.15 eV has none, nor has a path with no top between its ends, or an end that is held or that lies over a dip. The isotope ratio is from the harmonic partition functions of the modes above. An error of 0.1 eV is a factor of 18 at 125 °C, and of 6 at 400 °C.", "forward at 125 °C": {"log10_per_second": {"HSE06": -7.7, "HISS": -9.2, "r²SCAN": -6.6, "r²SCAN+rVV10": -6.5, "RPBE": -6.2}, "spread_in_decades": 3.0, "rate_over_that_with_D_for_every_moving_H": 3.1}, "forward at 400 °C": {"log10_per_second": {"HSE06": 0.9, "HISS": 0.0, "r²SCAN": 1.6, "r²SCAN+rVV10": 1.7, "RPBE": 1.8}, "spread_in_decades": 1.8, "rate_over_that_with_D_for_every_moving_H": 2.1}, "reverse at 125 °C": {"log10_per_second": {"HSE06": -20.0, "HISS": -22.1, "r²SCAN": -20.2, "r²SCAN+rVV10": -20.0, "RPBE": -19.2}, "spread_in_decades": 2.9, "rate_over_that_with_D_for_every_moving_H": 1.8}, "reverse at 400 °C": {"log10_per_second": {"HSE06": -6.3, "HISS": -7.5, "r²SCAN": -6.4, "r²SCAN+rVV10": -6.3, "RPBE": -5.8}, "spread_in_decades": 1.7, "rate_over_that_with_D_for_every_moving_H": 1.9}}, "electrons_in_HSE06": {"gap of 4H-SiC, eV": 3.13, "start": {"iao_charges": {"H284": -0.11, "F285": -0.5, "H286": 0.45, "Si177": 0.9}}, "top": {"iao_charges": {"H284": -0.1, "F285": -0.56, "H286": 0.3, "Si177": 1.14}}, "end": {"iao_charges": {"H284": -0.03, "F285": -0.53, "H286": 0.03, "Si177": 1.35}}}, "ends_in_HSE06": {"start": [{"atom": "H284", "bonds_angstrom": {"Si177": 1.48}}, {"atom": "F285", "bonds_angstrom": {"H286": 0.947}}, {"atom": "H286", "bonds_angstrom": {"F285": 0.947}}, {"atom": "Si177", "bonds_angstrom": {"H284": 1.48, "C163": 1.893, "C161": 1.899, "C164": 1.899}, "bond_angles_degrees": [107.1, 108.9, 109.3, 109.9, 110.2, 111.4]}], "end": [{"atom": "H284", "bonds_angstrom": {"H286": 0.739}}, {"atom": "F285", "bonds_angstrom": {"Si177": 1.599}}, {"atom": "H286", "bonds_angstrom": {"H284": 0.739}}, {"atom": "Si177", "bonds_angstrom": {"F285": 1.599, "C161": 1.877, "C163": 1.878, "C164": 1.881}, "bond_angles_degrees": [104.6, 108.8, 109.5, 110.0, 111.1, 112.7]}]}, "near_atoms_in_HSE06_angstrom": {"start": {"H286": [-2.0, 1.02, 0.93], "H284": [0.26, -0.04, -0.32], "F285": [-1.49, 1.35, 1.65], "Si177": [0.25, -0.04, -1.8], "C161": [-1.49, -0.58, -2.35], "O263": [-0.41, -0.67, 3.0], "C164": [0.65, 1.71, -2.43], "O255": [-3.0, 0.62, -0.21], "N186": [3.04, -0.53, -0.1], "C163": [1.54, -1.25, -2.47], "O251": [2.1, 2.43, -0.19], "N188": [-0.57, 3.23, -0.11], "Si174": [-2.78, 0.68, -1.85], "O232": [1.5, -2.85, -0.24], "Si179": [3.22, -0.72, -1.81], "Si214": [-0.88, 0.52, 3.99], "O272": [-0.32, 2.03, 3.74], "Si195": [-4.39, 0.12, 0.53], "O238": [-3.92, 0.15, 2.04], "Si146": [-1.47, -0.55, -4.27], "Si220": [-1.81, 4.26, 0.53], "Si149": [0.67, 1.7, -4.31], "Si148": [1.54, -1.26, -4.33], "O243": [-2.47, 0.42, 4.2], "O225": [-1.94, 4.33, 2.14], "Si190": [-3.95, 0.55, 3.6], "O280": [-4.3, 2.12, 3.68]}, "top, those over 0.1 Å from the start": {"H286": [0.0, 0.0, 0.0], "H284": [0.12, 0.84, -0.35], "F285": [-0.05, -1.21, -0.08], "O232": [1.69, -3.0, -0.24], "O272": [-0.4, 2.02, 3.55]}, "end, those over 0.1 Å from the start": {"H286": [-1.79, 1.36, 1.46], "H284": [-1.84, 1.88, 1.98], "F285": [0.2, -0.05, -0.24]}}, "other_routes_in_r²SCAN": ["Its top lies 0.09 eV over the given one's."], "run_times": ["r²SCAN relaxation in our DFT code (283 atoms): 42 s on 16 vCPUs (AMD EPYC).", "r²SCAN single point with a search for lower states in our DFT code, 5 runs (283 to 285 atoms): 96 to 235 s each on 16 vCPUs (AMD EPYC, Intel Xeon, Intel Xeon 6975P-C).", "sketches of the reaction's routes from a model of springs: 4 s on 2 vCPUs (AMD EPYC).", "searches for saddles and their ends with a learned potential, and not DFT (285 atoms): 162 s on one shared H100.", "r²SCAN single point in our DFT code, 2 runs (285 atoms): 66 to 75 s each on 16 vCPUs (AMD EPYC 9755, Intel Xeon).", "r²SCAN relaxation of a reaction's end in our DFT code, 5 runs (283 to 285 atoms): 64 to 178 s each on 16 vCPUs (AMD EPYC, Intel Xeon).", "r²SCAN elastic band in our DFT code, 2 runs (285 atoms): 1,121 to 1,533 s each on 16 vCPUs (AMD EPYC 9R45, Intel Xeon).", "HSE06 relaxation in our DFT code (283 atoms): 272 s on 16 vCPUs (AMD EPYC).", "HSE06 single point with a search for lower states in our DFT code, 2 runs (283 atoms): 30 to 34 s each on one H100.", "HSE06 relaxation of a reaction's end in our DFT code, 2 runs (285 atoms): 217 to 852 s each on 16 vCPUs (AMD EPYC, Intel Xeon).", "HSE06 elastic band in our DFT code (285 atoms): 4,370 s on 32 vCPUs (AMD EPYC 9755).", "HSE06 single point with a search for lower states in our DFT code, 3 runs (285 atoms): 569 to 905 s each on 32 vCPUs (AMD EPYC, Intel Xeon).", "HSE06 relaxation of a reaction's end in our DFT code (283 atoms): 13 s on one H100.", "HISS single point with a search for lower states in our DFT code, 3 runs (285 atoms): 478 to 577 s each on 32 vCPUs (AMD EPYC).", "HISS single point with a search for lower states in our DFT code (283 atoms): 56 s on one H200.", "HISS single point with a search for lower states in our DFT code (283 atoms): 47 s on one H100.", "RPBE single point with a search for lower states in our DFT code, 5 runs (283 to 285 atoms): 85 to 132 s each on 16 vCPUs (AMD EPYC, Intel Xeon, Intel Xeon 6975P-C).", "r²SCAN+rVV10 single point with a search for lower states in our DFT code, 5 runs (283 to 285 atoms): 93 to 430 s each on 16 vCPUs (AMD EPYC, AMD EPYC 9R45, Intel Xeon, Intel Xeon 6975P-C).", "r²SCAN displacements of hydrogen in our DFT code, 3 runs (285 atoms): 279 to 410 s each on 16 vCPUs (AMD EPYC, Intel Xeon)."]}